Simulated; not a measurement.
{"formula": "La5Co2Pt", "space_group": "I4/mcm", "property": "Bader charges", "method": {"name": "r²SCAN, with Bader's analysis of the density", "program": "our DFT code", "known_error": "In our tests on over 100 crystals, our DFT code's and VASP's mean charges of an element differed by 0.01 e in the median, and by about 0.3 e at most, in perchlorates, where our DFT code's match a calculation with all the electrons."}, "notes": ["Sites are numbered by element in the order of the structure's list, and are given only where an element's atoms differ by 0.05 e or more.", "A Bader charge is not an oxidation state: in a salt it's usually smaller, and in an alloy it also counts how the atoms share the space.", "Our own script averages the atoms' charges, and gives any maximum of the density on a bond between two like atoms of a non-metal or metalloid to those atoms.", "Electrons between the atoms, as in an electride, count as an atom's unless the density has a maximum there.", "The values leave out spin–orbit coupling.", "The remaining notes are on the crystal's structure and ground state.", "r²SCAN puts the magnetic metals Cr, Fe and Co too low in energy beside many of their compounds, so one that has been made can seem unstable, most of all where that element is among its competing phases."], "caution": "The crystal's structure or ground state is in some doubt; see the notes after the results.", "structure": {"cell": {"a": 7.558, "c": 14.245}, "sites": [["La", "4c", 0, 0, 0], ["La", "16l", 0.168, 0.668, 0.1362], ["Co", "8h", 0.3688, 0.8688, 0], ["Pt", "4a", 0, 0, 0.25]], "relaxed_in": "r²SCAN", "starting_structure": "a calculated one from the Alexandria database"}, "values": {"mean_charges_e": {"La": 0.95, "Co": -1.35, "Pt": -2.03}, "charges_of_unlike_sites_e": {"La1": 0.83, "La2": 0.98}, "mean_basin_volumes_Å3": {"La": 25.2, "Co": 21.4, "Pt": 34.6}}, "ground_state": {"method": "r²SCAN", "program": "our DFT code", "energy_above_hull_meV_per_atom": 108, "magnetic_order": "antiferromagnetic"}, "notes_on_the_results": {"notes": ["The remaining notes are on the crystal's structure and ground state.", "DFT often gives a metal weak moments that the real one lacks, so this one's may not be real."]}, "run_times": {"this_property": ["Our DFT code, r²SCAN single point with Bader charges, 2 runs (32 atoms, 128 k-points, spin-polarised): 2.4 to 3.5 min each on 16 vCPUs (AMD EPYC)."]}}